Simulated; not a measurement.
{"formula": "La2RhPt3Sb4", "space_group": "P-4m2", "property": "optical response and colour of a metal", "method": {"name": "r²SCAN", "program": "dft", "known_error": "In our tests on 21 metals, its reflectance near 633 nm missed the measured one by 4 percentage points in the median, but by 19 to 28 in copper, TiN and AuAl₂, and in an earlier test by 38 in VN."}, "notes": ["The spectrum is that of independent particles, without local fields or spin–orbit coupling. The free electrons' damping isn't calculated, but taken as 0.1 eV. The transitions between bands are smeared by 0.1 eV, and their lifetimes, which would smooth peaks and dips, are left out.", "A reflectance is a flat surface's at normal incidence, and the colour is that of its mirror reflection in daylight. They and ε are means over polarisations. The film is free-standing and has that mean ε, and the sunlight is AM1.5G. The sphere is far smaller than the wavelength, and a value for a range is a mean over photon energy.", "r²SCAN misplaces the f levels of La, so the transitions from or to them are unreliable.", "The lowest plasmon is taken as the first energy at which ε₁ rises through zero with an ε₂ under 2, or under 5 if that zero is sharp. The strongest peak of energy loss can lie far higher. Over 8 eV ε₁ often grazes zero, so the plasmon can be many eV wide, and another zero could have counted. Its energy hasn't been tested against measurement."], "structure": {"cell": {"a": 4.663, "c": 10.468}, "sites": [["La", "2g", 0, 0.5, 0.2377], ["Rh", "1a", 0, 0, 0], ["Pt", "1b", 0.5, 0.5, 0], ["Pt", "2g", 0, 0.5, 0.6251], ["Sb", "1c", 0.5, 0.5, 0.5], ["Sb", "1d", 0, 0, 0.5], ["Sb", "2g", 0, 0.5, 0.8747]], "relaxed_in": "r²SCAN", "starting_structure": "a calculated one from the Alexandria database"}, "values": {"unscreened_plasma_energy_of_free_electrons_eV": 3.54, "least_unscreened_plasma_energy_over_polarisations_eV": 2.73, "polarisation_of_plasmon_and_onset": "across c", "lowest_plasmon_eV": 14.47, "interband_onset_eV": null, "reflectance_percent": {"450 nm": 44, "550 nm": 51, "633 nm": 50, "650 nm": 51}, "permittivity_at_633_nm": {"ε1": 1.6, "ε2": 17}, "interband_ε2": {"0.5 eV": 63, "0.75 eV": 43, "1 eV": 25, "1.25 eV": 16, "1.5 eV": 17, "2 eV": 17, "3 eV": 11, "5 eV": 8.3}, "colour_CIELAB": {"L*": 76, "a*": -3, "b*": 5, "C*": 6}, "sunlight_absorbed_by_an_opaque_piece_percent": 46, "daylight_through_a_10_nm_film_percent": 27, "width_of_hyperbolic_range_eV": 0.0, "absorption_of_a_small_sphere_in_water_um2_per_um3": {"400 to 700 nm": 17, "700 to 1350 nm": 6.9}, "mean_interband_ε2_from_800_to_2500_nm": 30}, "ground_state": {"method": "r²SCAN", "program": "dft", "energy_above_hull_meV_per_atom": 49, "magnetic_order": "none"}, "notes_on_the_results": {"notes": ["The free electrons' plasma energy is 3.54 eV (3.9 across c and 2.7 along c). The plasmon is given for light polarised across c, where the crystal conducts best. That polarisation's ε₁ first rises through zero at 1.36 eV, but with an ε₂ of 19 that is too damped to count as a plasmon. The lowest zero that is sharp, or has little loss, is the plasmon at 14.47 eV.", "For light polarised across c, the ε₂ of the transitions between bands is already over 1 at 0.3 eV, the lowest energy that is looked at, so no onset is given. A clear window, in which it stays under 1 just above the plasmon, is looked for only where the plasmon lies under 5 eV.", "At 633 nm, depending on the polarisation, it reflects 51% across c and 48% along c, a contrast of 2 points by the unrounded values.", "Between 0.5 and 5 eV, a small sphere of it in water absorbs with its most prominent peak at 1.30 eV, where its cross-section for each volume is 9.4 μm² per μm³ and ε is −1.4 + 9.5i. By 5 eV that cross-section has risen further, to 52. The sphere's plasmon needs ε₁ near −3.5 and a small ε₂.", "From 2.23 eV to 2.80 eV, ε₁ is negative for one polarisation and positive for another, and that is the widest of several such stretches. But to count as hyperbolic it has to be larger in size than ε₂ in both, and no such range is 0.05 eV wide. Within that stretch it comes nearest at 2.36 eV, where ε is −1.3 + 15i across c and 1.2 + 15i along c."]}, "run_times": {"this_property": ["r²SCAN single point with independent-particle optics (10 atoms, 294 k-points, 147-point k-mesh for the optics, 187 bands, k·p interpolation between the k-points): 2.4 min on 4 vCPUs (AMD EPYC)."]}}